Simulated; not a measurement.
{"material": "amorphous Zn₅₅Sn₃₃W₁₂ oxide", "family": "amorphous oxide semiconductors", "design": {"base": "Zn", "second": "Sn", "second_percent": 33, "third": "W", "third_percent": 12, "fourth": null, "fourth_percent": 0}, "nominal_atomic_percent": {"O": 61.09, "Sn": 12.84, "W": 4.67, "Zn": 21.4}, "method": "One cell of this glass, which learned potentials quenched from the melt and DFT then relaxed. One cell's values scatter about the glass's. Springs kept the hot anions from pairing. So fast a quench leaves more disorder than a real glass has, and the composition may really crystallise or unmix. VASP then calculated the cells in r²SCAN+rVV10 at one k-point, without spin. A cell counts as relaxed if no force is over 0.15 eV/Å. A learned potential proposes how the ions follow a strain or a field, and directions in which it slides are pinned. That can leave one cell's modulus a fifth too high. The moduli are Voigt's averages, an upper bound. Neighbours are counted within 1.32 times the cation's usual distance to its three nearest anions, and their means are over the cations. The mean bond length averages each kind of bond's median. The formation energy is from the elements' crystals and molecules, whose runs had their own cutoff and k-meshes, with no correction. The electrons' responses are plain r²SCAN's. The spectrum is of independent electrons on a finer mesh, with the empty bands raised by HSE06's shift. Tauc's line is fitted where α is 30,000 to 200,000 per cm, and no gap is given where it ends well below the cells' lowest transitions. The index is at 633 nm, from ε∞ in a finite field, with that spectrum's dispersion.", "check_against_measurements": {"summary": "Against measurements on dense films and bulk glasses of oxides and oxynitrides, this method's mean error, and its root-mean-square error in a change, were: density 1% low and 5% (45 cases); Young's modulus 18% low and 21% (29 cases); index 1% high and 3% (34 cases); dielectric constant κ 3% low and 37% (76 cases); Tauc gap 13% low and 23% (31 cases, and 1 with no value). Over amorphous materials of all sorts, they were 1% high and 2% for 50 bond lengths, and 1% high and 13% for 53 coordination numbers. No formation energy or thermal conductivity was compared.", "properties": {"density": {"bar": "met", "least_change_taken_as_resolved": "12%"}, "Young's modulus": {"bar": "missed, with an error in a change of 21% (23% among films), against a bar of 11% and 64% for predicting no change", "least_change_taken_as_resolved": "26%"}, "refractive index": {"bar": "missed, with an error in a change of 4.1% among films, against a bar of 3.5% and 19% for predicting no change", "least_change_taken_as_resolved": "7%"}, "dielectric constant κ": {"bar": "missed, with an error in a change of 37% (45% among films), against a bar of 15% and 90% for predicting no change", "least_change_taken_as_resolved": "57%"}, "mean bond length": {"bar": "missed, with an error in a change of 2.7% among films, against a bar of 2% and 22% for predicting no change", "least_change_taken_as_resolved": "4%"}, "mean coordination number": {"bar": "missed, with an error in a change of 13% (15% among films), against a bar of 10% and 69% for predicting no change", "least_change_taken_as_resolved": "17%"}}}, "atoms_in_the_cell": {"O": 59, "Sn": 13, "W": 4, "Zn": 21}, "density_g_per_cm3": 6.122, "youngs_modulus_gpa": 93.579, "mean_coordination": 4.921, "mean_bond_length_angstrom": 1.996, "formation_energy_ev_per_atom": -1.753, "bulk_modulus_gpa": 100.246, "shear_modulus_gpa": 34.803, "failures": [], "structure_from_the_learned_potential": {"cubic_cell_side_angstrom": 10.79, "positions_angstrom": {"O": [[8.31, 10.371, 8.034], [8.824, 6.932, 0.726], [0.077, 10.57, 5.962], [1.575, 8.549, 8.599], [8.452, 6.784, 6.571], [4.096, 6.091, 1.593], [5.79, 8.122, 0.92], [0.54, 5.33, 6.711], [9.744, 3.305, 10.14], [7.911, 9.7, 0.78], [5.32, 0.093, 5.714], [7.204, 7.939, 9.047], [6.711, 6.003, 2.52], [7.593, 1.325, 10.715], [5.839, 10.617, 8.523], [2.016, 2.333, 6.302], [10.533, 5.088, 1.543], [0.728, 8.143, 0.822], [6.554, 8.656, 3.528], [4.891, 3.2, 4.552], [10.485, 2.215, 4.102], [3.04, 9.192, 6.107], [4.567, 5.904, 4.794], [9.895, 8.773, 9.517], [9.661, 4.707, 4.251], [1.533, 6.846, 3.35], [9.917, 0.71, 0.845], [4.268, 3.622, 6.984], [7.932, 2.617, 2.948], [8.322, 9.355, 5.561], [5.32, 5.888, 10.315], [10.359, 0.873, 8.997], [1.461, 2.961, 8.9], [1.673, 0.463, 0.238], [1.01, 2.567, 1.576], [7.297, 4.439, 0.412], [5.009, 10.762, 0.232], [2.583, 1.084, 3.798], [3.246, 8.692, 0.956], [5.801, 5.684, 7.222], [3.964, 9.03, 3.486], [4.355, 8.357, 9.256], [4.139, 2.442, 9.737], [9.542, 2.77, 6.841], [10.687, 6.145, 9.505], [2.434, 6.664, 10.221], [3.183, 0.252, 8.251], [1.981, 4.283, 3.895], [8.747, 10.534, 3.39], [7.116, 4.202, 5.448], [6.764, 2.439, 8.337], [5.792, 8.392, 6.491], [0.802, 9.871, 3.202], [7.745, 1.28, 5.492], [6.216, 0.539, 2.772], [5.149, 3.571, 1.78], [9.232, 7.698, 3.315], [0.123, 7.944, 5.59], [8.372, 5.145, 8.857]], "Sn": [[0.279, 3.788, 2.953], [3.117, 2.279, 8.029], [6.967, 10.43, 4.491], [4.446, 9.61, 7.432], [0.478, 2.009, 10.453], [8.72, 2.96, 4.892], [9.218, 5.125, 10.756], [7.704, 8.507, 7.247], [8.177, 0.892, 1.855], [5.82, 1.469, 9.846], [7.6, 7.93, 1.923], [10.079, 9.348, 4.408], [9.04, 10.543, 10.0]], "W": [[3.952, 7.353, 10.773], [5.831, 5.104, 1.237], [5.375, 4.599, 5.886], [0.564, 7.789, 9.871]], "Zn": [[1.339, 0.659, 2.164], [3.575, 10.503, 4.687], [6.245, 9.246, 10.127], [0.978, 6.235, 5.13], [8.513, 3.166, 8.572], [8.919, 6.407, 4.79], [3.039, 2.812, 4.592], [6.672, 6.081, 8.872], [3.241, 10.755, 10.242], [5.946, 2.46, 3.197], [6.732, 0.99, 7.096], [0.6, 3.496, 7.136], [3.122, 5.685, 3.196], [5.033, 9.74, 1.987], [9.694, 0.747, 7.147], [10.656, 6.934, 2.139], [9.757, 5.836, 7.624], [2.192, 8.595, 2.76], [5.067, 7.852, 4.666], [1.227, 9.06, 6.751], [1.041, 1.12, 5.024]]}}, "structure_relaxed_by_dft": {"cubic_cell_side_angstrom": 10.762, "positions_angstrom": {"O": [[8.386, 10.234, 8.178], [8.816, 6.906, 0.78], [0.05, 10.575, 6.001], [1.607, 8.501, 8.597], [8.347, 6.804, 6.596], [4.094, 6.078, 1.585], [5.8, 8.035, 0.919], [0.528, 5.341, 6.718], [9.768, 3.304, 10.124], [7.938, 9.654, 0.864], [5.161, 0.132, 5.593], [7.172, 7.86, 9.043], [6.678, 5.959, 2.562], [7.666, 1.288, 10.681], [5.839, 10.664, 8.281], [2.042, 2.408, 6.279], [10.517, 5.072, 1.54], [0.836, 8.056, 0.921], [6.511, 8.672, 3.543], [4.884, 3.265, 4.41], [10.452, 2.209, 4.07], [2.995, 9.093, 6.073], [4.524, 5.89, 4.777], [9.972, 8.702, 9.679], [9.633, 4.71, 4.249], [1.498, 6.834, 3.383], [9.967, 0.702, 0.935], [4.606, 3.141, 6.868], [7.937, 2.645, 2.895], [8.264, 9.462, 5.627], [5.314, 5.833, 10.266], [10.388, 0.879, 9.017], [1.514, 2.985, 8.892], [1.714, 0.457, 0.256], [1.061, 2.586, 1.578], [7.317, 4.442, 0.44], [5.133, 10.65, 0.139], [2.509, 1.079, 3.795], [3.308, 8.708, 0.87], [5.558, 5.55, 7.265], [3.899, 8.961, 3.411], [4.387, 8.287, 9.167], [4.173, 2.262, 9.708], [9.535, 2.724, 6.784], [10.687, 6.109, 9.498], [2.463, 6.602, 10.197], [3.103, 0.213, 8.196], [1.987, 4.278, 3.889], [8.715, 10.594, 3.478], [7.121, 4.331, 5.405], [6.848, 2.451, 8.297], [5.753, 8.385, 6.453], [0.763, 9.825, 3.224], [7.489, 1.454, 5.429], [6.201, 0.539, 2.723], [5.123, 3.522, 1.668], [9.169, 7.7, 3.369], [0.04, 7.927, 5.646], [8.368, 5.119, 8.827]], "Sn": [[0.296, 3.793, 2.947], [3.125, 2.231, 7.998], [6.894, 10.456, 4.514], [4.392, 9.573, 7.397], [0.538, 2.025, 10.444], [8.704, 2.96, 4.85], [9.205, 5.12, 10.729], [7.631, 8.553, 7.271], [8.178, 0.879, 1.868], [5.942, 1.391, 9.713], [7.572, 7.883, 1.975], [10.019, 9.352, 4.455], [9.131, 10.471, 10.062]], "W": [[4.003, 7.33, 10.707], [5.813, 5.087, 1.228], [5.374, 4.561, 5.8], [0.684, 7.704, 9.915]], "Zn": [[1.257, 0.647, 2.174], [3.425, 10.397, 4.623], [6.285, 9.176, 10.11], [0.975, 6.256, 5.15], [8.583, 3.135, 8.548], [8.862, 6.386, 4.834], [3.048, 2.787, 4.523], [6.645, 6.001, 8.778], [3.323, 0.096, 10.233], [5.949, 2.456, 3.088], [6.078, 1.552, 6.759], [0.595, 3.511, 7.152], [3.099, 5.703, 3.181], [5.035, 9.7, 1.971], [9.565, 0.72, 7.206], [10.573, 6.907, 2.179], [9.726, 5.911, 7.619], [2.127, 8.557, 2.625], [5.001, 7.839, 4.648], [1.188, 9.055, 6.781], [1.009, 1.165, 5.084]]}}, "run_times": ["melt and quench on the learned potential PET-MAD-S 1.6 (with VASP's single points, to correct its pressure), 6 runs (97 to 103 atoms): 2,367 to 7,709 s each on 16 vCPUs (AMD EPYC, Intel Xeon).", "r²SCAN+rVV10 relaxation in VASP, 6 runs (97 to 103 atoms): 1,398 to 5,448 s each on 16 vCPUs (AMD EPYC, Intel Xeon).", "r²SCAN response to a field in VASP, 4 runs (97 to 103 atoms): 1,788 to 2,497 s each on 16 vCPUs (AMD EPYC, Intel Xeon).", "r²SCAN+rVV10 force constants in VASP, 4 runs (97 to 103 atoms): 1,683 to 2,425 s each on 16 vCPUs (AMD EPYC, Intel Xeon).", "r²SCAN+rVV10 elastic constants in VASP, 6 runs (97 to 103 atoms): 3,134 to 10,236 s each on 16 vCPUs (AMD EPYC, Intel Xeon).", "HSE06 levels in VASP, 4 runs (97 to 103 atoms): 284 to 539 s each on 16 vCPUs (AMD EPYC, Intel Xeon).", "r²SCAN optical spectrum in VASP, 4 runs (97 to 103 atoms): 1,838 to 2,139 s each on 16 vCPUs (AMD EPYC, Intel Xeon)."]}